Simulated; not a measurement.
{"formula": "WSiO5", "space_group": "C2/c", "property": "surface energy and band edges", "of": {"face": "(0 0 1)", "termination": "half a plane of SiO, with O at 0.65 Å beneath it as cut"}, "method": {"name": "r²SCAN on a slab, with HSE06 for the band edges that are marked so", "program": "dft", "known_error": "In our tests on ten faces, ionisation energies were on average 0.4 eV off in HSE06 and 0.8 in r²SCAN, and up to 1.1 and 1.7 too low (MgO), and seven faces' affinities 0.3 and 0.4 eV off on average, and up to 0.9 and 1.2; the surface energy is untested."}, "notes": ["The band edges are the crystal's own, and leave out the face's states in the gap.", "The cut leaves half of one plane on each side, and a face that ends in a whole plane can have very different values.", "The cut breaks 7.3 Si–O (1.61 to 1.63 Å) and 3.6 W–O (1.90 Å) bonds per nm², for the two new faces together.", "The slab is bare and stoichiometric. A learned potential (PET-OMat) chose its cut and starting positions, from which r²SCAN relaxed it, with its middle held. A reconstruction may have been missed.", "The values leave out spin–orbit coupling.", "The remaining notes are on the crystal's structure and ground state.", "The gap in r²SCAN is typically 20 to 30% too narrow, by our tests."], "caution": "Some of these results are doubtful; see the notes after them.", "values": {"surface_energy_J_per_m2": 1.19, "ionisation_energy_eV": 9.01, "electron_affinity_eV": 6.12, "ionisation_energy_hse06_eV": 9.84, "electron_affinity_hse06_eV": 5.98, "gap_at_face_eV": 2.34, "filled_surface_states_above_valence_top_eV": 0.55, "tensile_surface_stress_averaged_over_directions_N_per_m": -1.6, "outer_atoms_move_out_from_slab_middle_A": {"Si": -1.03, "O": -0.08}}, "structure": {"cell": {"a": 7.431, "b": 7.417, "c": 7.341, "beta": 119.5}, "sites": [["W", "4a", 0, 0, 0], ["Si", "4e", 0, 0.3775, 0.25], ["O", "4e", 0, 0.9345, 0.25], ["O", "8f", -0.001, 0.2457, 0.072], ["O", "8f", 0.2054, 0.5005, 0.3517]], "relaxed_in": "r²SCAN", "starting_structure": "a calculated one from the Alexandria database", "slab": {"atoms": 84, "thickness_A": 19.2, "surface_cell": {"a": 7.43, "b": 7.42, "gamma": 90.0}}}, "ground_state": {"method": "r²SCAN", "program": "dft", "energy_above_hull_meV_per_atom": 62, "magnetic_order": "none"}, "notes_on_the_results": {"notes": ["Relaxing forms new Si–O bonds of 1.66 Å in place of severed ones.", "It moves Si atoms by up to 1.8 Å, so the values are of a face that has rearranged, and may no longer end as it was cut."]}, "run_times": {"this_property": ["The learned potential PET-OMat, first guess at the structure, which DFT may not use (14 atoms): 9 s on 4 vCPUs (AMD EPYC).", "The learned potential PET-OMat, screening and relaxations of candidate slabs, 4 runs (at most 128 atoms): from 1.9 min (1 face) to 28 min (13 faces) on 16 vCPUs (AMD EPYC), summing to 39 min.", "r²SCAN relaxation in a fixed cell, 5 runs (cell with vacuum): from 30 s (42 atoms, 12 k-points, 10 steps) to 66 s (70 atoms, 12 k-points, 9 steps) on 16 vCPUs, summing to 3.8 min.", "r²SCAN relaxation in a fixed cell (56 atoms, 9 k-points, cell with vacuum, 8 steps): 2.2 min on 4 vCPUs (Intel Xeon).", "r²SCAN single point, 9 runs: from 6 s (14 atoms, 60 k-points) to 67 s (42 atoms, 12 k-points, cell with vacuum) on 4 vCPUs, summing to 4.6 min.", "r²SCAN single point, 11 runs: from 12 s (56 atoms, 4 k-points, cell with vacuum) to 13 min (140 atoms, 44 k-points, cell with vacuum) on 16 vCPUs, summing to 29 min.", "r²SCAN single point with band energies, 3 runs (cell with vacuum): from 59 s (84 atoms, 9 k-points, bands at 20 k-points) to 87 s (84 atoms, 9 k-points, bands at 16 k-points) on 16 vCPUs (Intel Xeon), summing to 3.6 min.", "r²SCAN single point with band energies, 2 runs (14 atoms, bands at 1 k-point): 5 s (45 k-points) and 13 s (54 k-points) on 4 vCPUs (Intel Xeon).", "HSE06 single point with band energies (14 atoms, 54 k-points, bands at 2 k-points): 12 s on 16 vCPUs (AMD EPYC).", "HSE06 single point, 3 runs (cell with vacuum): from 62 s (56 atoms, 4 k-points) to 75 s (42 atoms, 6 k-points) on 16 vCPUs (Intel Xeon), summing to 3.4 min.", "Together these used 22 vCPU-hours.", "These runs were for 5 cuts of its faces together."]}}